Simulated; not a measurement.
{"formula": "Sn2P2S6", "space_group": "Pc", "property": "relaxed structure and ground state", "method": {"name": "r²SCAN", "program": "dft", "spin_orbit_shift_from": {"band gap": "r²SCAN+SOC", "formation energy": "r²SCAN+SOC"}, "in_general": "The crystal is relaxed with density functional theory in a plane-wave PAW code, using r²SCAN, a meta-GGA functional, with spin. DFT starts from a learned potential's guess (PET-MAD or PET-OMat) where that lies near the starting structure, and from the starting structure too where the guess goes far. A few collinear magnetic orders are tried wherever a moment survives, and the relaxation keeps the starting symmetry unless such an order lowers it. All this is at 0 K, for perfectly ordered crystals, without zero-point energy, spin–orbit coupling, a Hubbard U or long-range dispersion forces."}, "notes": ["Its formula, as written here, counts as 2 formula units."], "values": {"volume_Å3_per_atom": 24.68, "density_g_per_cm3": 3.31, "formation_energy_eV_per_atom": -0.415, "cohesive_energy_eV_per_atom": 3.52, "band_gap_eV": 2.38, "least_direct_gap_eV": 2.45, "formation_energy_with_spin_orbit_eV_per_atom": -0.41, "band_gap_with_spin_orbit_eV": 2.34, "magnetic_order": "none"}, "structure": {"cell": {"a": 6.601, "b": 7.577, "c": 11.885, "beta": 123.88}, "sites": [["Sn", "2a", 0, 0.1042, 0], ["Sn", "2a", 0.4599, 0.3623, 0.5175], ["P", "2a", 0.08, 0.3628, 0.6414], ["P", "2a", 0.3289, 0.1435, 0.7708], ["S", "2a", 0.101, 0.0527, 0.2494], ["S", "2a", 0.3121, 0.4507, 0.1524], ["S", "2a", 0.4889, 0.0681, 0.6723], ["S", "2a", 0.5569, 0.2309, 0.9612], ["S", "2a", 0.8575, 0.2513, 0.4562], ["S", "2a", 0.905, 0.4525, 0.726]], "relaxed_in": "r²SCAN", "starting_structure": "a measured one from the Crystallography Open Database", "before_relaxation": {"space_group": "Pc", "cell": {"a": 6.513, "b": 7.488, "c": 11.31, "beta": 124}, "sites": [["Sn", "2a", 0, 0.1144, 0], ["Sn", "2a", 0.4363, 0.3755, 0.5009], ["P", "2a", 0.0682, 0.3608, 0.6566], ["P", "2a", 0.322, 0.1447, 0.7904], ["S", "2a", 0.0979, 0.052, 0.278], ["S", "2a", 0.2975, 0.4483, 0.1672], ["S", "2a", 0.4813, 0.0633, 0.6877], ["S", "2a", 0.5606, 0.2437, 0.9879], ["S", "2a", 0.8361, 0.2511, 0.4628], ["S", "2a", 0.8992, 0.4462, 0.7518]]}}, "measured": ["Measured at an unlisted temperature: a = 6.513 Å, b = 7.488 Å, c = 11.310 Å and β = 124.00° (Zeitschrift für Naturforschung B 29, 312, 1974; COD 7222638). The relaxed volume is 7.9% larger. In the measured cell, the relaxed fractional coordinates put the farthest atom 0.32 Å from its measured place."], "notes_on_the_results": {"notes": ["Relaxed Sn₂P₂S₆ (its formula unit is taken as SnPS₃): space group Pc, 20 atoms in the primitive cell, 24.68 Å³ per atom, 3.31 g/cm³", "Neighbours: Sn1 has 5 S at 2.68 to 3.20 Å [1 more S at 3.46 Å]. Sn2 has 5 S (3 at 2.67 to 2.83 and 2 at 3.20 to 3.29 Å) [2 more S at 3.58 to 3.64 Å]. P1 and P2 have 3 S at 2.01 to 2.05 Å and 1 P at 2.24 Å. S1 and S6 have 1 P at 2.03 Å and 1 Sn at 2.67 to 2.68 Å (P–S–Sn 87 to 95°). S2, S4 and S5 have 1 P at 2.01 to 2.03 Å and 2 Sn (1 at 2.70 to 2.86 and 1 at 3.20 to 3.29 Å). S3 has 1 P at 2.05 Å and 2 Sn at 2.83 and 2.99 Å. The shortest Sn–P distance is 3.29 Å.", "The strongest bonds, judged by their lengths, form layers, and the shortest contact between those is Sn–S at 3.20 Å.", "DFT ends in this structure both from the starting structure and from a learned potential's guess.", "Formation energy: −0.415 eV per atom, from grey Sn (space group Fd-3m), black P (space group Cmce; measured enthalpies usually start from red P or else from white P, which lies higher) and orthorhombic S₈ (space group Fddd).", "Magnetism: no moments survive from a start with parallel spins.", "Band gap (r²SCAN): 2.38 eV, indirect, from a point near k = (0.06, 0.29, −0.07) to a point near k = (0.5, 0.21, −1). The least direct gap is 2.45 eV, at the zone-boundary point k = (0.5, 0, −1). Here k is in the reciprocal axes of the conventional cell.", "Band gap in r²SCAN, with spin–orbit coupling: 2.34 eV, against 2.38 eV without it. With it the least direct gap is 2.42 eV.", "In r²SCAN the coupling raises the formation energy by 0.005 eV per atom, to −0.410."]}, "run_times": {"this_calculation": ["r²SCAN single point, 3 runs (20 atoms): from 12 s (12 k-points) to 38 s (24 k-points, spin-polarised) on 4 vCPUs (AMD EPYC), summing to 82 s.", "r²SCAN relaxation, 3 runs (20 atoms): from 14 s (72 k-points, 2 steps) to 17 s (24 k-points, 9 steps) on 16 vCPUs (AMD EPYC), summing to 46 s.", "r²SCAN single point with band energies, 3 runs (20 atoms, 24 k-points): from 9 s (bands at 18 k-points) to 23 s (bands at 75 k-points) on 16 vCPUs (AMD EPYC), summing to 43 s.", "r²SCAN+SOC single point with band energies (20 atoms, 12 k-points, bands at 14 k-points): 27 s on 16 vCPUs (AMD EPYC).", "Together these used 36 vCPU-minutes."]}}